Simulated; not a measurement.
{"formula": "CuS3I", "space_group": "P1", "property": "effective masses", "method": {"name": "r²SCAN+rVV10 without spin–orbit coupling or phonons, as the bare bands' conductivity masses, averaged over each edge's carriers at 300 K", "program": "The DFT code and BoltzTraP2 26.3.1", "known_error": "In our tests against HSE06 with spin–orbit coupling, r²SCAN's mean masses were 8% off for the electrons of 12 semiconductors and 13% off for the holes of nine, which were mostly too light."}, "notes": ["A carrier's mass is the harmonic mean over directions.", "The distance to the next band is the least at one k-point, among the states within 0.1 eV of the edge.", "Spin–orbit coupling on its heavy atoms can change the masses markedly.", "Coordinates of k are in the reciprocal axes of the conventional cell.", "The remaining notes are on the crystal's structure and ground state.", "r²SCAN binds monovalent Cu in halides too weakly against divalent Cu and the metal, by 0.3 to 0.5 eV for each Cu atom in our tests against measurement. So it makes the real CuCl, CuBr and CuI unstable, and halides with less Cu too stable.", "r²SCAN+rVV10 puts Cu's and Ag's filled d levels too high, so such a compound's gap is typically 0.6 to 1.1 eV too narrow, and can close."], "structure": {"cell": {"a": 4.341, "b": 5.145, "c": 6.299, "alpha": 87.62, "beta": 75.12, "gamma": 70.79}, "sites": [["Cu", "1a", 0, 0, 0], ["S", "1a", 0.1983, 0.566, 0.1309], ["S", "1a", 0.4187, 0.5902, 0.3754], ["S", "1a", 0.9061, 0.3066, 0.2697], ["I", "1a", 0.6193, 0.9432, 0.7662]], "relaxed_in": "r²SCAN+rVV10", "starting_structure": "a calculated one from the Alexandria database"}, "values": {"electron_mass_mₑ": 0.75, "electron_masses_by_direction_mₑ": {"at 32° from [11−1]": 0.35, "at 15° from [1−11]": 1.3, "at 7° from [011]": 2.3}, "electron_mass_within_layers_mₑ": 0.69, "electron_density_of_states_mass_mₑ": 1.6, "effective_density_of_conduction_states_at_300_K_per_cm3": 5e+19, "conduction_bottom_at": "near k = (0.5, 0.27, 0.19)", "distance_to_the_next_conduction_band_eV": 0.72, "hole_mass_mₑ": 1.3, "hole_masses_by_direction_mₑ": {"at 18° from the normal to the bc plane": 0.63, "at 15° from [1−11]": 2.6, "at 11° from [011]": 3.4}, "hole_mass_within_layers_mₑ": 1.2, "hole_density_of_states_mass_mₑ": 3.6, "effective_density_of_valence_states_at_300_K_per_cm3": 1.7e+20, "valence_top_at": "zone-boundary point k = (0, 0.5, 0)", "distance_to_the_next_valence_band_eV": 0.18}, "ground_state": {"method": "r²SCAN+rVV10", "program": "dft", "energy_above_hull_meV_per_atom": 79, "magnetic_order": "none"}, "run_times": {"this_property": ["r²SCAN+rVV10 single point with band energies, 5 runs (5 atoms, 80 k-points): from 7 s to 12 s (both of those: bands at 320 k-points) on 16 vCPUs (Intel Xeon), summing to 49 s.", "r²SCAN+rVV10 single point with band energies (5 atoms, 80 k-points, bands at 1 k-point): 6 s on 4 vCPUs (Intel Xeon).", "BoltzTraP2, band interpolation and Boltzmann transport (5 atoms, 4 bands, 735 irreducible k-points): 18 s on 4 vCPUs (AMD EPYC).", "Together these used 15 vCPU-minutes."]}}